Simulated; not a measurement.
{"formula": "NiRuPt6", "space_group": "C2/m", "property": "band gap", "method": {"name": "HSE06, without phonons or spin–orbit coupling", "program": "dft", "known_error": "In our tests HSE06 closed several narrow gaps, of up to 0.3 eV, and an optical one of 0.75 eV. A zero can also be false where the real crystal has a lower symmetry."}, "notes": ["The remaining notes are on the crystal's structure and ground state.", "The magnetic orders were compared without spin–orbit coupling, which is strong on Ru, and can change which is lowest.", "r²SCAN can give a metal moments that are too large, or that the real one lacks, and can choose the wrong order."], "structure": {"cell": {"a": 8.703, "b": 3.883, "c": 7.802, "beta": 116.91}, "sites": [["Ni", "2a", 0, 0, 0], ["Ru", "2c", 0, 0, 0.5], ["Pt", "4i", 0.2491, 0, 0.3715], ["Pt", "4i", 0.2531, 0, 0.8786], ["Pt", "4i", 0.5002, 0, 0.2499]], "relaxed_in": "r²SCAN", "starting_structure": "a calculated one from the Alexandria database"}, "values": {"band_gap_eV": 0.0}, "ground_state": {"method": "r²SCAN", "program": "dft", "energy_above_hull_meV_per_atom": 36, "band_gap_eV": 0.0, "band_gap_with_spin_orbit_eV": 0.0, "magnetic_order": "ferromagnetic"}, "notes_on_the_results": {"notes": ["Neither spin has a gap at the Fermi level in HSE06."]}, "run_times": {"this_property": ["HSE06 single point with band energies (8 atoms, 144 k-points, bands at 13 k-points, spin-polarised): 83 s on 16 vCPUs (AMD EPYC).", "HSE06 single point (8 atoms, 144 k-points, spin-polarised): 68 s on 16 vCPUs (AMD EPYC).", "Together these used 40 vCPU-minutes."]}}